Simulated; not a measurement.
{"material": "Pnma Ru₂Si(010) on P4₂/mnm MoO₂(100)", "family": "joints between two conductors", "design": {"substrate": "MoO2 P4_2/mnm", "film": "Ru2Si", "fit": 1}, "method": "One abrupt interface between two stoichiometric slabs in vacuum, at 0 K, with the film strained to the substrate. Indices are on the axes of each space group's standard setting. Each crystal was relaxed beforehand in r²SCAN+rVV10 in VASP. The learned potential PET-MAD ranked its faces and endings, and with D3 chose the arrangement, and but for magnetic metals and some other magnets set the film's thinning and inner displacements and each slab's far face, which DFT holds as they are. r²SCAN+rVV10 in our DFT code (PAW, 480 eV, dipole correction) relaxed up to 6 Å on each side of the interface, and the same atoms of each slab alone, for up to three pairs of endings. The values are those of the pair with the highest work of separation less the cost of its two cuts, which is the potential's less what the bare slabs gain in DFT.", "check_against_measurements": {"summary": "The works were compared with published values for 30 pairs. The 6 pairs of solid elements, whose values rest on estimated surface energies, were 0.27 J/m² off (root mean square), but the 24 of a metal on a carbide, nitride or boride, mostly measured as liquid drops and then raised by 28% (the median by which the solid metals' calculated surface energies exceed their liquids' measured surface tensions), were 1.3 J/m² too high on average, and their differences hardly beat predicting none (1.15 against 1.26 J/m²). The work functions of 41 faces, nearly all of elements, were 0.31 eV off, and 0.11 eV too low on average. Works between other compounds, and the distance, are unchecked. About a fifth of the library was added after this comparison: most of its magnets, ordered alloys and semimetals, every crystal of over 24 atoms, and those with Pr, Nd or a noble gas.", "properties": {"work of separation": {"bar": "missed, with an error in a change of 1.18 J/m², against a bar of 0.45 and 1.44 for predicting no change", "least_change_taken_as_resolved": "1.45 J/m²"}, "contact potential": {"bar": "missed, with an error in a change of 0.41 eV, against a bar of 0.30 and 0.82 for predicting no change", "least_change_taken_as_resolved": "0.45 eV"}}}, "warnings": ["MoO₂ is taken to have no magnetic order, and so has no spin here, whether or not r²SCAN would give it a moment.", "Nothing tests how far the two crystals would react in time, or whether this interface could be grown. Other faces, endings or oxygen contents can give very different values."], "substrate": {"formula": "MoO2", "space_group": "P4_2/mnm", "lattice_lengths_A": [4.912, 4.912, 2.706], "face": "(100)", "cells_in_the_ending": 1, "outer_planes_before_relaxing": "O, Mo at 1.1 Å, O at 2.1 Å, O at 2.5 Å", "on_the_relaxed_bare_face": "each element's outermost atom lies at a depth of 0.0 Å for O and 1.3 Å for Mo", "bare_work_function_eV": 6.28}, "film": {"formula": "Ru2Si", "space_group": "Pnma", "lattice_lengths_A": [5.26, 4.004, 7.383], "face": "(010)", "cells_in_the_ending": 1, "outer_planes_before_relaxing": "Ru₄Si₂, Ru₄Si₂ at 2.0 Å", "on_the_relaxed_bare_face": "each element's outermost atom lies at a depth of 0.0 Å for Si and 0.0 Å for Ru", "note": "The lattice lengths are the unstrained crystal's, and the bare levels the strained film's.", "bare_work_function_eV": 4.88}, "fit": "2 cells of Ru₂Si(010) on 6 of MoO₂(100), with [100] along [001], in 79.7 Å² and 162 atoms; the film is strained by +2.9% and −0.2% in the plane and −1.1% along its normal", "values": {"work_of_separation_J_per_m2": 2.17, "shortest_distance_across_A": 1.73, "contact_potential_eV": -1.41}, "standard_errors": {}, "definitions": {"work_of_separation_J_per_m2": "The energy to part the interface into two relaxed slabs, with the film still strained.", "shortest_distance_across_A": "The shortest distance between an atom of the substrate and one of the film.", "contact_potential_eV": "The film's work function less the substrate's, on the bare faces that join."}, "search": ["the learned potential PET-MAD, with D3's dispersion, relaxed 32 placings, and has a work of separation of 2.00 J/m² for this one", "MoO₂ ends, before relaxing and in one cell of its face, in O, Mo at 1.1 Å, O at 2.1 Å, O at 2.5 Å", "Ru₂Si ends, before relaxing and in one cell of its face, in Ru₄Si₂, Ru₄Si₂ at 2.0 Å"], "other_endings": [], "bonding": "shortest distance across 1.73 Å (Si–O, the film's atom first); contacts within 1.17 times their covalent radii and 0.7 Å of both atoms' shortest: Si–O 5.0 per nm² at 1.73–1.84 Å, Ru–O 10.0 per nm² at 2.02–2.23 Å, Ru–Mo 7.5 per nm² at 2.49–2.83 Å", "structure": {"cell_A": [[5.411, 0.0, 0.0], [0.0, 14.736, 0.0], [0.0, 0.0, 38.4]], "symbols": "O Mo O O Mo O O Mo O O Mo O O Mo O O Mo O O Mo O O Mo O O Mo O O Mo O O Mo O O Mo O O Mo O O Mo O O Mo O O Mo O O Mo O O Mo O O Mo O O Mo O O Mo O O Mo O O Mo O O Mo O O Mo O O Mo O O Mo O O Mo O O Mo O O Mo O Ru Ru Ru Ru Si Si Ru Ru Ru Ru Si Si Ru Ru Ru Ru Si Si Ru Ru Ru Ru Si Si Ru Ru Ru Ru Si Si Ru Ru Ru Ru Si Si Ru Ru Ru Ru Si Si Ru Ru Ru Ru Si Si Ru Ru Ru Ru Si Si Ru Ru Ru Ru Si Si Ru Ru Ru Ru Si Si Ru Ru Ru Ru Si Si", "substrate_atoms": 90, "positions_from_the_learned_potential_A": [[1.35, 0.17, 7.6], [5.41, 0.02, 8.94], [1.35, 3.78, 9.81], [0.0, 1.4, 10.18], [1.35, 2.44, 11.36], [5.41, 3.53, 12.36], [1.35, 1.07, 12.68], [0.0, 0.0, 13.77], [1.36, 3.82, 14.81], [0.0, 1.4, 15.24], [1.48, 2.47, 16.23], [5.37, 3.49, 17.21], [1.46, 1.11, 17.66], [0.26, 14.69, 18.75], [1.26, 3.68, 19.57], [1.35, 5.08, 7.6], [5.41, 4.93, 8.94], [1.35, 8.69, 9.81], [0.0, 6.31, 10.18], [1.35, 7.35, 11.36], [5.41, 8.44, 12.36], [1.35, 5.98, 12.68], [0.0, 4.91, 13.77], [1.38, 8.72, 14.8], [5.4, 6.32, 15.22], [1.47, 7.35, 16.21], [0.02, 8.41, 17.16], [1.29, 5.96, 17.72], [5.23, 4.87, 18.61], [1.43, 8.33, 19.38], [1.35, 10.0, 7.6], [5.41, 9.84, 8.94], [1.35, 13.6, 9.81], [0.0, 11.22, 10.18], [1.35, 12.27, 11.36], [5.41, 13.36, 12.36], [1.35, 10.89, 12.68], [0.0, 9.82, 13.77], [1.34, 13.64, 14.77], [5.41, 11.16, 15.14], [1.24, 12.33, 16.17], [0.05, 13.5, 17.21], [1.32, 11.0, 17.62], [0.12, 9.74, 18.56], [1.35, 13.07, 19.5], [4.05, 0.17, 7.6], [2.7, 0.02, 8.94], [4.06, 3.78, 9.81], [2.71, 1.4, 10.18], [4.06, 2.44, 11.36], [2.7, 3.53, 12.36], [4.06, 1.07, 12.68], [2.71, 0.0, 13.77], [4.04, 3.8, 14.81], [2.71, 1.32, 15.16], [3.94, 2.45, 16.24], [2.71, 3.63, 17.26], [4.11, 1.04, 17.82], [2.73, 14.63, 18.68], [3.93, 3.43, 19.55], [4.05, 5.08, 7.6], [2.7, 4.93, 8.94], [4.06, 8.69, 9.81], [2.71, 6.31, 10.18], [4.06, 7.35, 11.36], [2.7, 8.44, 12.36], [4.06, 5.98, 12.68], [2.71, 4.91, 13.77], [4.04, 8.73, 14.78], [2.71, 6.23, 15.15], [3.92, 7.4, 16.18], [2.7, 8.55, 17.21], [3.99, 6.1, 17.69], [2.76, 4.95, 18.75], [4.07, 8.77, 19.63], [4.05, 10.0, 7.6], [2.7, 9.84, 8.94], [4.06, 13.6, 9.81], [2.71, 11.22, 10.18], [4.06, 12.27, 11.36], [2.7, 13.36, 12.36], [4.06, 10.89, 12.68], [2.71, 9.82, 13.77], [4.09, 13.64, 14.8], [2.73, 11.24, 15.21], [4.2, 12.3, 16.22], [2.73, 13.33, 17.17], [4.1, 10.9, 17.73], [2.55, 9.85, 18.64], [4.19, 13.46, 19.46], [4.86, 10.52, 30.67], [2.16, 11.07, 30.68], [0.27, 13.22, 30.8], [2.98, 0.99, 30.8], [0.43, 0.94, 30.79], [3.14, 13.28, 30.79], [4.67, 0.01, 28.78], [1.96, 14.21, 28.78], [3.88, 12.14, 28.84], [1.18, 9.45, 28.85], [3.61, 9.62, 28.85], [0.9, 11.96, 28.85], [4.85, 10.48, 26.87], [2.15, 11.11, 26.87], [0.21, 13.1, 26.84], [2.92, 1.12, 26.85], [0.49, 0.83, 26.85], [3.19, 13.39, 26.85], [4.65, 0.04, 24.88], [1.94, 14.16, 24.87], [3.87, 12.15, 24.91], [1.18, 9.45, 24.91], [3.61, 9.71, 24.87], [0.9, 11.89, 24.87], [4.87, 10.49, 22.92], [2.12, 11.1, 22.91], [0.19, 13.08, 22.9], [2.9, 1.11, 22.95], [0.47, 0.86, 22.91], [3.2, 13.31, 22.92], [4.45, 0.07, 20.97], [1.8, 14.28, 21.13], [3.82, 12.05, 20.9], [1.17, 9.55, 20.92], [3.58, 9.74, 21.08], [0.82, 11.91, 20.83], [4.86, 3.15, 30.67], [2.16, 3.7, 30.68], [0.27, 5.86, 30.8], [2.98, 8.36, 30.8], [0.43, 8.31, 30.79], [3.14, 5.91, 30.79], [4.67, 7.38, 28.78], [1.96, 6.84, 28.78], [3.88, 4.77, 28.84], [1.18, 2.08, 28.85], [3.61, 2.25, 28.85], [0.9, 4.59, 28.85], [4.85, 3.11, 26.87], [2.15, 3.74, 26.87], [0.21, 5.73, 26.84], [2.92, 8.49, 26.85], [0.49, 8.2, 26.85], [3.19, 6.02, 26.85], [4.65, 7.42, 24.91], [1.95, 6.8, 24.93], [3.9, 4.77, 24.85], [1.15, 2.07, 24.88], [3.65, 2.35, 24.88], [0.95, 4.49, 24.89], [4.88, 3.11, 22.77], [2.2, 3.69, 22.87], [0.27, 5.78, 22.96], [2.92, 8.45, 22.93], [0.5, 8.23, 22.96], [3.15, 6.04, 22.93], [4.59, 7.36, 21.14], [1.87, 6.75, 20.82], [3.97, 4.92, 21.0], [1.25, 1.95, 20.86], [3.62, 2.26, 20.84], [1.02, 4.6, 21.04]], "relaxed_positions_A": [[1.35, 0.17, 7.6], [5.41, 0.02, 8.94], [1.35, 3.78, 9.81], [0.0, 1.4, 10.18], [1.35, 2.44, 11.36], [5.41, 3.53, 12.36], [1.35, 1.07, 12.68], [0.0, 0.0, 13.77], [1.36, 3.83, 14.8], [-0.0, 1.41, 15.23], [1.49, 2.48, 16.23], [5.38, 3.52, 17.21], [1.45, 1.17, 17.68], [0.22, 14.72, 18.7], [1.28, 3.69, 19.57], [1.35, 5.08, 7.6], [5.41, 4.93, 8.94], [1.35, 8.69, 9.81], [0.0, 6.31, 10.18], [1.35, 7.35, 11.36], [5.41, 8.44, 12.36], [1.35, 5.98, 12.68], [0.0, 4.91, 13.77], [1.38, 8.72, 14.79], [5.41, 6.33, 15.22], [1.48, 7.34, 16.23], [0.02, 8.43, 17.14], [1.32, 5.98, 17.7], [5.26, 4.87, 18.61], [1.41, 8.36, 19.39], [1.35, 10.0, 7.6], [5.41, 9.84, 8.94], [1.35, 13.6, 9.81], [0.0, 11.22, 10.18], [1.35, 12.27, 11.36], [5.41, 13.36, 12.36], [1.35, 10.89, 12.68], [0.0, 9.82, 13.77], [1.33, 13.64, 14.75], [5.41, 11.16, 15.14], [1.23, 12.33, 16.17], [0.02, 13.53, 17.17], [1.31, 11.03, 17.62], [0.12, 9.76, 18.56], [1.35, 13.12, 19.48], [4.05, 0.17, 7.6], [2.7, 0.02, 8.94], [4.06, 3.78, 9.81], [2.71, 1.4, 10.18], [4.06, 2.44, 11.36], [2.7, 3.53, 12.36], [4.06, 1.07, 12.68], [2.71, 0.0, 13.77], [4.04, 3.81, 14.81], [2.71, 1.33, 15.15], [3.94, 2.44, 16.26], [2.7, 3.66, 17.25], [4.08, 1.08, 17.77], [2.7, 14.65, 18.69], [3.95, 3.45, 19.55], [4.05, 5.08, 7.6], [2.7, 4.93, 8.94], [4.06, 8.69, 9.81], [2.71, 6.31, 10.18], [4.06, 7.35, 11.36], [2.7, 8.44, 12.36], [4.06, 5.98, 12.68], [2.71, 4.91, 13.77], [4.03, 8.73, 14.77], [2.71, 6.24, 15.13], [3.92, 7.4, 16.19], [2.71, 8.6, 17.18], [4.01, 6.11, 17.68], [2.79, 4.96, 18.75], [4.04, 8.74, 19.56], [4.05, 10.0, 7.6], [2.7, 9.84, 8.94], [4.06, 13.6, 9.81], [2.71, 11.22, 10.18], [4.06, 12.27, 11.36], [2.7, 13.36, 12.36], [4.06, 10.89, 12.68], [2.71, 9.82, 13.77], [4.09, 13.64, 14.78], [2.71, 11.25, 15.2], [4.19, 12.29, 16.24], [2.71, 13.35, 17.15], [4.1, 10.92, 17.7], [2.53, 9.86, 18.62], [4.17, 13.48, 19.42], [4.91, 10.52, 30.71], [2.2, 11.08, 30.72], [0.32, 13.23, 30.84], [3.02, 0.99, 30.84], [0.47, 0.94, 30.83], [3.18, 13.28, 30.83], [4.71, 0.02, 28.82], [2.0, 14.21, 28.82], [3.93, 12.14, 28.88], [1.23, 9.45, 28.88], [3.66, 9.63, 28.89], [0.95, 11.97, 28.89], [4.9, 10.48, 26.9], [2.19, 11.11, 26.91], [0.26, 13.1, 26.88], [2.96, 1.12, 26.88], [0.53, 0.84, 26.89], [3.24, 13.39, 26.89], [4.73, 0.05, 24.91], [2.02, 14.17, 24.89], [3.93, 12.16, 24.95], [1.23, 9.45, 24.94], [3.66, 9.69, 24.9], [0.96, 11.91, 24.91], [4.86, 10.5, 22.98], [2.14, 11.11, 22.95], [0.22, 13.1, 22.9], [2.99, 1.12, 22.98], [0.54, 0.84, 22.92], [3.26, 13.29, 22.95], [4.52, 0.07, 20.93], [1.95, 14.19, 21.2], [3.88, 12.0, 20.89], [1.18, 9.59, 20.97], [3.62, 9.68, 21.06], [0.89, 11.97, 20.84], [4.91, 3.15, 30.71], [2.2, 3.71, 30.72], [0.32, 5.86, 30.84], [3.02, 8.36, 30.84], [0.47, 8.31, 30.83], [3.18, 5.92, 30.83], [4.71, 7.38, 28.82], [2.0, 6.84, 28.82], [3.93, 4.78, 28.88], [1.23, 2.09, 28.88], [3.66, 2.26, 28.89], [0.95, 4.6, 28.89], [4.9, 3.11, 26.9], [2.19, 3.74, 26.91], [0.26, 5.73, 26.88], [2.96, 8.49, 26.88], [0.53, 8.21, 26.89], [3.24, 6.02, 26.89], [4.72, 7.41, 24.92], [2.02, 6.81, 24.96], [3.96, 4.78, 24.89], [1.23, 2.07, 24.9], [3.72, 2.35, 24.92], [1.01, 4.5, 24.91], [4.94, 3.13, 22.81], [2.26, 3.68, 22.88], [0.36, 5.78, 22.97], [2.94, 8.43, 22.94], [0.52, 8.27, 22.98], [3.24, 6.05, 22.96], [4.7, 7.41, 21.14], [1.94, 6.73, 20.78], [4.01, 4.93, 21.02], [1.31, 1.9, 20.9], [3.68, 2.28, 20.87], [1.05, 4.56, 21.05]], "largest_force_eV_per_A": 0.012}, "run_times": ["structure search with the learned potential PET-MAD and D3 (162 atoms): 374 s on 16 vCPUs (AMD EPYC).", "r²SCAN+rVV10 relaxation of a slab in our DFT code, 3 runs (72 to 162 atoms): 143 to 866 s each on 16 vCPUs (Intel Xeon).", "r²SCAN+rVV10 single point of a slab in our DFT code, 3 runs (72 to 162 atoms): 45 to 270 s each on 16 vCPUs (Intel Xeon)."]}